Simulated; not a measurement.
{"formula": "CsNdZnSe3", "space_group": "Cmcm", "property": "orbital make-up of the electronic states", "method": {"name": "r²SCAN+rVV10, with Löwdin's projections of the states", "program": "our DFT code", "known_error": "In our tests on 61 crystals, our DFT code and VASP agreed within 0.05 eV on a centre and 1 point on a share nine times in ten, but another choice of orbitals often changes a share by 10 to 60% of itself, and typically moves a centre by 0.1 eV, or by 0.3 for an early metal's d and 0.7 for a metal's p."}, "notes": ["Our DFT code projects the states on free atoms' orbitals, made orthogonal by Löwdin's method, and our own script averages over energy, so counts and shares are approximate.", "A shell's centre is the mean energy of the middle 80% of its filled states, over all its element's atoms, and its marks are the means around their 10% and 90% points. Its count includes its share of the bonds, so a formally empty shell has one too.", "In our tests against measurement (in arXiv:1505.05245 and arXiv:2007.11150), r²SCAN put the d states of Zn and Cd 1.6 to 3.2 eV too high.", "Energies are from the valence-band top, and states are counted down to −17 eV. A shell may have gaps between its marks, so its centre is a mean and needn't be a level. Weight in a distant band can pull a mark far out, and the centre too.", "The shares of the highest filled and the lowest empty state are means over any states that are degenerate with them. Those within 0.3 eV can differ, since a flatter band nearby can outweigh that state.", "The rest of the states lies in shells that aren't named, such as most elements' outer s, or in no orbital, as between the atoms. Most metals' empty p shells aren't projected on, so their neighbours' counts and shares take in part of that weight.", "The empty d shell of Cs isn't projected on, so the other atoms' shares take in part of that weight.", "The d shell of Nd is wide enough to take in part of the neighbours' states, so its weight in the filled states can be too high.", "These states are calculated without spin–orbit coupling, which would split Cs 5p and Se 4p.", "The remaining notes are on the crystal's structure and ground state.", "Nd is calculated as trivalent, with its 4f electrons held in the core, so their moment and levels are left out. Its PAW file is pslibrary's, regenerated with an added f projector that was set by agreement with VASP.", "The gap in r²SCAN+rVV10 is usually too narrow, but the 4f levels that are left out, above all Pr's and Tb's, can really lie inside a wide gap, and make the real one narrower still."], "structure": {"cell": {"a": 4.229, "b": 15.744, "c": 11.227}, "sites": [["Cs", "4c", 0, 0.2597, 0.25], ["Nd", "4a", 0, 0, 0], ["Zn", "4c", 0, 0.5411, 0.25], ["Se", "4c", 0, 0.9457, 0.25], ["Se", "8f", 0, 0.3778, 0.5656]], "relaxed_in": "r²SCAN+rVV10", "starting_structure": "a calculated one from the Open Quantum Materials Database"}, "values": {"filled_shells": {"Cs 5p": {"electrons_per_atom": 6.0, "centre_eV": -7.81, "lower_mark_eV": -8.1, "upper_mark_eV": -7.6}, "Nd 5d": {"electrons_per_atom": 1.9, "centre_eV": null, "lower_mark_eV": null, "upper_mark_eV": -1.1}, "Zn 3d": {"electrons_per_atom": 10.0, "centre_eV": -6.34, "lower_mark_eV": -6.4, "upper_mark_eV": -6.3}, "Se 4p": {"electrons_per_atom": 4.9, "centre_eV": -1.6, "lower_mark_eV": -3.5, "upper_mark_eV": -0.5}}, "shares_within_0.3_eV_of_the_valence_band_top_percent": {"Se 4p": 95, "Nd 5d": 1, "Zn 3d": 1, "the rest": 3}, "shares_within_0.3_eV_of_the_conduction_band_bottom_percent": {"Nd 5d": 64, "Se 4p": 12, "the rest": 23}, "shares_of_the_highest_filled_state_percent": {"Se 4p": 97, "Zn 3d": 1, "the rest": 2}, "shares_of_the_lowest_empty_state_percent": {"Nd 5d": 70, "Se 4p": 9, "the rest": 20}}, "ground_state": {"method": "r²SCAN+rVV10", "program": "our DFT code", "energy_above_hull_meV_per_atom": 0, "magnetic_order_without_4f_moments": "none"}, "notes_on_the_results": {"notes": ["Part of Nd 5d lies far down, among the s bands, which pull its lower mark down to −10.6 eV, and can pull its centre too, which comes out at −2.78 eV, so neither is given as a value.", "The highest energy at which Cs 5p holds most of the states is −7.53 eV, and the next band begins 1.05 eV above that."]}, "run_times": {"this_property": ["Our DFT code, r²SCAN+rVV10 single point with density of states (12 atoms, 108 k-points, 980-point k-mesh for the density of states): 34 s on 16 vCPUs (AMD EPYC)."]}}